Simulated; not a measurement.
{"formula": "La6GeSe2S3", "space_group": "C2/m", "property": "Bader charges", "method": {"name": "r²SCAN+rVV10, with Bader's analysis of the density", "program": "our DFT code", "known_error": "In our tests on over 100 crystals, our DFT code's and VASP's mean charges of an element differed by 0.01 e in the median, and by about 0.3 e at most, in perchlorates, where our DFT code's match a calculation with all the electrons."}, "notes": ["Sites are numbered by element in the order of the structure's list, and are given only where an element's atoms differ by 0.05 e or more.", "A Bader charge is not an oxidation state: in a salt it's usually smaller, and in an alloy it also counts how the atoms share the space.", "Our own script averages the atoms' charges, and gives any maximum of the density on a bond between two like atoms of a non-metal or metalloid to those atoms.", "Electrons between the atoms, as in an electride, count as an atom's unless the density has a maximum there."], "values": {"mean_charges_e": {"La": 1.58, "Ge": -1.89, "Se": -1.46, "S": -1.55}, "charges_of_unlike_sites_e": {"La1": 1.62, "La2": 1.56, "La3": 1.54}, "mean_basin_volumes_Å3": {"La": 23.1, "Ge": 34.7, "Se": 32.7, "S": 28.9}}, "structure": {"cell": {"a": 18.5, "b": 4.26, "c": 8.479, "beta": 103.05}, "sites": [["La", "4i", 0.1619, 0, 0.5907], ["La", "4i", 0.1661, 0, 0.0744], ["La", "4i", 0.4984, 0, 0.2498], ["Ge", "2a", 0, 0, 0], ["Se", "4i", 0.3309, 0, 0.6634], ["S", "2c", 0, 0, 0.5], ["S", "4i", 0.3328, 0, 0.1681]], "relaxed_in": "r²SCAN+rVV10", "starting_structure": "a calculated one from the Alexandria database"}, "ground_state": {"method": "r²SCAN+rVV10", "program": "our DFT code", "energy_above_hull_meV_per_atom": 17, "magnetic_order": "none"}, "run_times": {"this_property": ["Our DFT code, r²SCAN+rVV10 single point with Bader charges (12 atoms, 288 k-points): 43 s on 16 vCPUs (Intel Xeon)."]}}